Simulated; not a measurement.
{"formula": "BaCuBiAs", "space_group": "P4/nmm", "property": "plasma frequency and Fermi velocity", "method": {"name": "r²SCAN+rVV10", "program": "The DFT code and BoltzTraP2 26.3.1", "known_error": "In our tests on 28 metals, its plasma frequencies missed the measured ones by 13% in the median and were mostly too high, most of all in the magnets Fe and FeSn, at 1.7 and 2.6 times the measured."}, "notes": ["BoltzTraP2 interpolated the bands from 11352 irreducible k-points. The sums over the Fermi surface are at 300 K, without spin–orbit coupling. The plasma frequency is Drude's, unscreened. All electrons are taken to have one mean free path λ, which isn't calculated. Correlations that make electrons heavier are left out."], "structure": {"origin_choice": 2, "cell": {"a": 4.378, "c": 11.36}, "sites": [["Ba", "2c", 0.25, 0.25, 0.2276], ["Cu", "2a", 0.75, 0.25, 0], ["Bi", "2b", 0.75, 0.25, 0.5], ["As", "2c", 0.25, 0.25, 0.8935]], "relaxed_in": "r²SCAN+rVV10", "starting_structure": "a calculated one from the Alexandria database"}, "values": {"plasma_frequency_eV": 5.5, "rms_fermi_velocity_1e5_m_per_s": 8.4, "resistivity_times_mean_free_path_1e-16_ohm_m2": 15.7, "lowest_plasma_frequency_eV": 0.84, "highest_plasma_frequency_eV": 6.71, "resistivity_times_mean_free_path_along_best_axis_1e-16_ohm_m2": 10.6, "resistivity_times_mean_free_path_along_worst_axis_1e-16_ohm_m2": 420}, "ground_state": {"method": "r²SCAN+rVV10", "program": "dft", "energy_above_hull_meV_per_atom": 38, "magnetic_order": "none"}, "notes_on_the_results": {"notes": ["The plasma frequency is 6.71 eV in the ab plane and 0.84 along c, with a root mean square of 5.50. On their own k-mesh, these sums have 0.45 states per eV and atom at the Fermi level.", "The resistivity times λ is 10.6 × 10⁻¹⁶ Ω m² in the ab plane and 420 along c, with a harmonic mean of 15.7."]}, "run_times": {"this_property": ["r²SCAN+rVV10 single point with band energies (8 atoms, 196 k-points, bands at 45 k-points): 16 s on 4 vCPUs (AMD EPYC).", "r²SCAN+rVV10 single point with band energies, 20 runs (8 atoms, 196 k-points): from 11 s (bands at 105 k-points) to 44 s (bands at 1,622 k-points) on 16 vCPUs (AMD EPYC), summing to 8.3 min.", "BoltzTraP2, band interpolation and Boltzmann transport, 5 runs (8 atoms): from 4 s (6 bands, 45 irreducible k-points) to 26 s (7 bands, 1,518 irreducible k-points) on 4 vCPUs (AMD EPYC), summing to 60 s.", "BoltzTraP2, band interpolation and Boltzmann transport, 2 runs (8 atoms, 7 bands): 84 s (4,125 irreducible k-points) and 11 min (11,352 irreducible k-points) on 32 vCPUs (AMD EPYC).", "Together these used 9.2 vCPU-hours."]}}